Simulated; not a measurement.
{"formula": "CaPt2Al", "space_group": "P6_3/mmc", "property": "plasma frequency and Fermi velocity", "method": {"name": "r²SCAN", "program": "The DFT code and BoltzTraP2 26.3.1", "known_error": "In our tests on 28 metals, its plasma frequencies missed the measured ones by 13% in the median and were mostly too high, most of all in the magnets Fe and FeSn, at 1.7 and 2.6 times the measured."}, "notes": ["BoltzTraP2 interpolated the bands from 108 irreducible k-points. The sums over the Fermi surface are at 300 K, without spin–orbit coupling. The plasma frequency is Drude's, unscreened. All electrons are taken to have one mean free path λ, which isn't calculated. Correlations that make electrons heavier are left out."], "caution": "The crystal's structure or ground state is in some doubt; see the notes after the results.", "structure": {"cell": {"a": 4.296, "c": 9.636}, "sites": [["Ca", "2c", "1/3", "2/3", 0.25], ["Pt", "4f", "1/3", "2/3", 0.5691], ["Al", "2a", 0, 0, 0]], "relaxed_in": "r²SCAN", "starting_structure": "a calculated one from the Alexandria database"}, "values": {"plasma_frequency_eV": 5.43, "rms_fermi_velocity_1e5_m_per_s": 7.97, "resistivity_times_mean_free_path_1e-16_ohm_m2": 13.9, "lowest_plasma_frequency_eV": 4.68, "highest_plasma_frequency_eV": 5.76, "resistivity_times_mean_free_path_along_best_axis_1e-16_ohm_m2": 12.7, "resistivity_times_mean_free_path_along_worst_axis_1e-16_ohm_m2": 17.2}, "ground_state": {"method": "r²SCAN", "program": "dft", "energy_above_hull_meV_per_atom": 130, "magnetic_order": "none"}, "notes_on_the_results": {"notes": ["The plasma frequency is 5.76 eV in the ab plane and 4.68 along c, with a root mean square of 5.43. On their own k-mesh, these sums have 0.34 states per eV and atom at the Fermi level.", "The resistivity times λ is 12.7 × 10⁻¹⁶ Ω m² in the ab plane and 17.2 along c, with a harmonic mean of 13.9.", "The remaining notes are on the crystal's structure and ground state.", "The crystal lies 130 meV per atom above another structure of this formula, one from our own calculations in space group R-3m."]}, "run_times": {"this_property": ["r²SCAN single point with band energies, 2 runs (8 atoms, 324 k-points): 15 s (bands at 48 k-points) and 31 s (bands at 108 k-points) on 4 vCPUs (Intel Xeon).", "r²SCAN single point with band energies (8 atoms, 324 k-points, bands at 320 k-points): 12 s on 16 vCPUs (Intel Xeon).", "BoltzTraP2, band interpolation and Boltzmann transport, 2 runs (8 atoms, 5 bands): 16 s (108 irreducible k-points) and 18 s (48 irreducible k-points) on 4 vCPUs (AMD EPYC).", "Together these used 8.5 vCPU-minutes."]}}